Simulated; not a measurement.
{"formula": "Mg2TaPd9", "space_group": "P4/mmm", "property": "orbital make-up of the electronic states", "method": {"name": "r²SCAN, with Löwdin's projections of the states", "program": "our DFT code", "known_error": "In our tests on 61 crystals, our DFT code and VASP agreed within 0.05 eV on a centre and 1 point on a share nine times in ten, but another choice of orbitals often changes a share by 10 to 60% of itself, and typically moves a centre by 0.1 eV, or by 0.3 for an early metal's d and 0.7 for a metal's p."}, "notes": ["Our DFT code projects the states on free atoms' orbitals, made orthogonal by Löwdin's method, and our own script averages over energy, so counts and shares are approximate.", "A shell's centre is the mean energy of the middle 80% of its filled states, over all its element's atoms, and its marks are the means around their 10% and 90% points. Its count includes its share of the bonds, so a formally empty shell has one too.", "Energies are from the Fermi level, and states are counted down to −12 eV, or −17 for Ta 5d. A shell may have gaps between its marks, so its centre is a mean and needn't be a level. Weight in a distant band can pull a mark far out, and the centre too.", "Densities of states are of both spins, and are converged to about 5%, except beside narrow peaks and in dips. Those at the Fermi level are averaged over about 0.1 eV, so beside a steep edge they take in its tail.", "The rest of the states lies in shells that aren't named, such as most elements' outer s, or in no orbital, as between the atoms. Most metals' empty p shells aren't projected on, so their neighbours' counts and shares take in part of that weight.", "These states are calculated without spin–orbit coupling, which would split Ta 5d."], "structure": {"cell": {"a": 3.929, "c": 11.831}, "sites": [["Mg", "2g", 0, 0, 0.3362], ["Ta", "1a", 0, 0, 0], ["Pd", "1c", 0.5, 0.5, 0], ["Pd", "2e", 0, 0.5, 0.5], ["Pd", "2h", 0.5, 0.5, 0.3292], ["Pd", "4i", 0, 0.5, 0.1608]], "relaxed_in": "r²SCAN", "starting_structure": "a calculated one from the Alexandria database"}, "values": {"filled_shells": {"Ta 5d": {"electrons_per_atom": 3.6, "centre_eV": -3.39, "lower_mark_eV": -5.4, "upper_mark_eV": -0.6}, "Pd 4d": {"electrons_per_atom": 9.4, "centre_eV": -2.77, "lower_mark_eV": -4.8, "upper_mark_eV": -0.9}}, "states_at_the_fermi_level_per_eV_per_atom": 0.64, "mean_states_per_eV_per_atom_in_ranges_from_the_fermi_level": {"−1.5 to 0 eV": 1.15, "−0.3 to 0 eV": 1.0, "0 to 0.3 eV": 0.4, "0 to 1.5 eV": 0.29}, "shares_at_the_fermi_level_percent": {"Pd 4d": 71, "Ta 5d": 8, "the rest": 22}, "states_at_the_fermi_level_per_eV_per_atom_of_its_element": {"Ta 5d": 0.59, "Pd 4d": 0.6}}, "ground_state": {"method": "r²SCAN", "program": "our DFT code", "energy_above_hull_meV_per_atom": 20, "magnetic_order": "none"}, "notes_on_the_results": {"notes": ["Within 1.5 eV of the Fermi level the density of states, per eV and atom and averaged over about 0.1 eV, is highest (2.03) at the lower end of that range. Within 1.5 eV of the Fermi level it is lowest (0.12) at +0.80 eV."]}, "run_times": {"this_property": ["Our DFT code, r²SCAN single point with density of states (12 atoms, 243 k-points, 1,734-point k-mesh for the density of states): 15 s on 16 vCPUs (AMD EPYC)."]}}